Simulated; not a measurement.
{"formula": "Sc2CuZn16", "space_group": "R3m", "property": "orbital make-up of the electronic states", "method": {"name": "r²SCAN, with Löwdin's projections of the states", "program": "our DFT code", "known_error": "In our tests on 61 crystals, our DFT code and VASP agreed within 0.05 eV on a centre and 1 point on a share nine times in ten, but another choice of orbitals often changes a share by 10 to 60% of itself, and typically moves a centre by 0.1 eV, or by 0.3 for an early metal's d and 0.7 for a metal's p."}, "notes": ["Our DFT code projects the states on free atoms' orbitals, made orthogonal by Löwdin's method, and our own script averages over energy, so counts and shares are approximate.", "A shell's centre is the mean energy of the middle 80% of its filled states, over all its element's atoms, and its marks are the means around their 10% and 90% points. Its count includes its share of the bonds, so a formally empty shell has one too.", "In our tests against measurement (in arXiv:1505.05245 and arXiv:2007.11150), r²SCAN put the d states of Zn and Cd 1.6 to 3.2 eV too high.", "Energies are from the Fermi level, and states are counted down to −12 eV, or −17 for Sc 3d and Zn 3d. A shell may have gaps between its marks, so its centre is a mean and needn't be a level. Weight in a distant band can pull a mark far out, and the centre too.", "Densities of states are of both spins, and are converged to about 5%, except beside narrow peaks and in dips. Those at the Fermi level are averaged over about 0.1 eV, so beside a steep edge they take in its tail.", "The d shell of Sc is wide enough to take in part of the neighbours' states, so its weight in the filled states and at the Fermi level can be too high."], "caution": "Some of these results are doubtful; see the notes after them.", "values": {"filled_shells": {"Sc 3d": {"electrons_per_atom": 2.3, "centre_eV": -1.55, "lower_mark_eV": -5.6, "upper_mark_eV": -0.2}, "Cu 3d": {"electrons_per_atom": 9.8, "centre_eV": -3.15, "lower_mark_eV": -4.0, "upper_mark_eV": -2.5}, "Zn 3d": {"electrons_per_atom": 10.0, "centre_eV": -7.84, "lower_mark_eV": -8.6, "upper_mark_eV": -7.2}}, "states_at_the_fermi_level_per_eV_per_atom": 0.28, "mean_states_per_eV_per_atom_in_ranges_from_the_fermi_level": {"−1.5 to 0 eV": 0.34, "−0.3 to 0 eV": 0.32, "0 to 0.3 eV": 0.27, "0 to 1.5 eV": 0.25}, "shares_at_the_fermi_level_percent": {"Sc 3d": 38, "Zn 3d": 2, "Cu 3d": 1, "the rest": 59}, "states_at_the_fermi_level_per_eV_per_atom_of_its_element": {"Sc 3d": 1.02, "Cu 3d": 0.065, "Zn 3d": 0.006}}, "structure": {"cell": {"a": 8.694, "c": 12.841}, "sites": [["Sc", "3a", 0, 0, 0], ["Sc", "3a", 0, 0, 0.3355], ["Cu", "3a", 0, 0, 0.5672], ["Zn", "3a", 0, 0, 0.7665], ["Zn", "9b", 0.1635, 0.8365, 0.1514], ["Zn", "9b", 0.1642, 0.8358, 0.4998], ["Zn", "9b", 0.1723, 0.8277, 0.8485], ["Zn", "18c", 0.0349, 0.3682, 0.3328]], "relaxed_in": "r²SCAN", "starting_structure": "a calculated one from the Alexandria database"}, "ground_state": {"method": "r²SCAN", "program": "our DFT code", "energy_above_hull_meV_per_atom": 9, "magnetic_order": "none"}, "notes_on_the_results": {"notes": ["Within 1.5 eV of the Fermi level the density of states, per eV and atom and averaged over about 0.1 eV, is highest (0.45) at the upper end of that range. Within 1.5 eV of the Fermi level it is lowest (0.20) at +0.40 eV.", "The rest of the states lies in shells that aren't named, such as most elements' outer s, or in no orbital, as between the atoms. At the Fermi level it is so large that the named shells are a poor description. Most metals' empty p shells aren't projected on, so their neighbours' counts and shares take in part of that weight."]}, "run_times": {"this_property": ["Our DFT code, r²SCAN single point with density of states (19 atoms, 6×6×6 k-mesh, 10×10×10 k-mesh for the density of states): 61 s on 16 vCPUs (AMD EPYC)."]}}